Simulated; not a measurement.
{"formula": "Rh3PdSi2", "space_group": "Pmc2_1", "property": "plasma frequency and Fermi velocity", "method": {"name": "r²SCAN", "program": "The DFT code and BoltzTraP2 26.3.1", "known_error": "In our tests on 28 metals, its plasma frequencies missed the measured ones by 13% in the median and were mostly too high, most of all in the magnets Fe and FeSn, at 1.7 and 2.6 times the measured."}, "notes": ["BoltzTraP2 interpolated the bands from 540 irreducible k-points. The sums over the Fermi surface are at 300 K, without spin–orbit coupling. The plasma frequency is Drude's, unscreened. All electrons are taken to have one mean free path λ, which isn't calculated. Correlations that make electrons heavier are left out."], "structure": {"cell": {"a": 3.891, "b": 7.192, "c": 5.785}, "sites": [["Rh", "2a", 0, 0.0682, 0], ["Rh", "2a", 0, 0.3215, 0.3766], ["Rh", "2b", 0.5, 0.1841, 0.6804], ["Pd", "2b", 0.5, 0.4276, 0.0612], ["Si", "2a", 0, 0.3584, 0.7856], ["Si", "2b", 0.5, 0.1301, 0.2781]], "relaxed_in": "r²SCAN", "starting_structure": "a calculated one from the Alexandria database"}, "values": {"plasma_frequency_eV": 3.2, "rms_fermi_velocity_1e5_m_per_s": 3.07, "resistivity_times_mean_free_path_1e-16_ohm_m2": 16.4, "lowest_plasma_frequency_eV": 2.51, "highest_plasma_frequency_eV": 4.23, "resistivity_times_mean_free_path_along_best_axis_1e-16_ohm_m2": 10.4, "resistivity_times_mean_free_path_along_worst_axis_1e-16_ohm_m2": 23.7}, "ground_state": {"method": "r²SCAN", "program": "dft", "energy_above_hull_meV_per_atom": 10, "magnetic_order": "none"}, "notes_on_the_results": {"notes": ["The plasma frequency is 4.23 eV along b, 2.54 along c and 2.51 along a, with a root mean square of 3.20. On their own k-mesh, these sums have 0.56 states per eV and atom at the Fermi level.", "The resistivity times λ is 10.4 × 10⁻¹⁶ Ω m² along b, 22.2 along a and 23.7 along c, with a harmonic mean of 16.4."]}, "run_times": {"this_property": ["r²SCAN single point with band energies, 5 runs (12 atoms, 280 k-points): from 17 s (bands at 90 k-points) to 32 s (bands at 320 k-points) on 16 vCPUs (AMD EPYC), summing to 2.2 min.", "BoltzTraP2, band interpolation and Boltzmann transport, 3 runs (12 atoms, 7 bands): from 3 s (90 irreducible k-points) to 4 s (540 irreducible k-points) on 4 vCPUs (AMD EPYC), summing to 10 s.", "Together these used 36 vCPU-minutes."]}}